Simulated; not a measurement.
{"material": "ZrRh₃ on β-Ga₂O₃(100)", "family": "contacts to zinc oxide and gallium oxide", "design": {"semiconductor": "beta-Ga2O3", "face": "(100)", "contact": "ZrRh3"}, "name": "ZrRh₃ on β-Ga₂O₃(100)", "semiconductor": "beta-Ga2O3", "semiconductor_face": "(100)", "contact": "ZrRh3", "contact_structure": "relaxed from COD 1539035", "contact_space_group": "Pm-3m", "spin": "none, so any magnetic order is left out", "terminating_element": null, "segregated_element": null, "method": "Periodic cells of alternating semiconductor and contact, each with two interfaces and its own orientation of the contact, which takes the strain. The learned potential PET-MAD chose each cell's endings and arrangement. The DFT code then relaxed all but the semiconductor's middle in r²SCAN (PAW, 480 eV). A barrier joins r²SCAN's Fermi level to the bulk's HSE06 band edges through the electrostatic potential in that middle. It and the interface energy are means of the cell's two interfaces. The interface energy is against the bulk semiconductor and the strained contact, whose strain energy is the learned potential's, at the chemical potentials given, which are in the middle of any range that is left free, and against the pure element for any added atoms. That with no reservoir has each cell at the potentials that favour it least, of those that the two crystals allow. A relaxation has settled once its forces are under 0.12 eV/Å and the next step promises under 0.03 eV, or once they are under 0.35 eV/Å and two steps have gained under 0.03 eV.", "check_against_measurements": {"summary": "This method failed its comparison with measurements on such contacts. Against published electron barriers of 28 contacts on ZnO and β-Ga₂O₃, it was 0.57 eV off (root mean square), and 0.28 eV too low on average. The difference between two contacts was 0.75 eV off, which is worse than the 0.25 eV of predicting none, as it makes barriers vary with the metal far more than measured ones do. Compounds and interface energies are unchecked. That comparison came before the search was made to favour stoichiometric faces, and a rerun of most of its cases was still worse than predicting none. The calculated gaps of ZnO and β-Ga₂O₃ are only 2.50 and 4.19 eV, against a measured 3.35 (as quoted in Allen's thesis, University of Canterbury, 2008) and 4.88 (as quoted by Mock et al., Physical Review B 96, 245205, 2017), so hole barriers are probably too low. So these values are this method's, and aren't known to be a real contact's.", "properties": {}}, "notes": ["every interface is clean and at 0 K; the search lets the outer 3 to 4 Å of each crystal mix, which for a reactive metal can take up most or all of the contact, as that may be only 11 Å thick", "the search is short and can miss the lowest arrangement, and the barriers have no image lowering or band bending", "the k-mesh is shifted to leave out the zone's centre, so states at a band's very edge aren't sampled; a negative barrier means that the Fermi level lies in the band, and its size is rough", "in choosing the cells, any more or less O than a stoichiometric face has was priced at whichever end of the semiconductor's range of chemical potentials favours it least"], "caution": "Some of these results are doubtful; see the notes after them.", "electron_barrier_eV": 0.24, "hole_barrier_eV": 3.94, "hse06_band_gap_eV": 4.19, "interface_energy_J_per_m2": -0.27, "interface_energy_with_no_reservoir_J_per_m2": 1.24, "values_are": "means over the cells", "cells_without_a_result": 0, "barrier_standard_error_eV": 0.27, "barrier_standard_error_is": "from the 0.27 eV by which such a contact's cells usually scatter", "chemical_potentials_against_the_elements_eV": {"Ga": -2.61, "O": -1.74, "Zr": -1.49, "Rh": -0.5}, "cells": [{"contact_face": "(100)", "contact_strains_percent": [-2.2, -6.5], "area_angstrom2": 70.6, "formula": "Ga72O110Rh46Zr22", "electron_barrier_eV": 0.24, "hole_barrier_eV": 3.94, "interface_energy_J_per_m2": -0.27, "rough_electron_barriers_at_the_semiconductors_upper_and_lower_faces_from_the_field_in_its_middle_eV": [0.14, 0.34], "k_mesh": [4, 4, 1], "largest_force_eV_per_angstrom": 0.089, "relaxation_settled": true, "thickest_mixed_layer_angstrom": 3.6, "contact_atoms": 68, "contact_atoms_over_3.6_angstrom_from_the_semiconductors": 34, "structure_from_the_learned_potential": {"lattice_angstrom": [[6.077, 5.808, 0.0], [-6.077, 5.808, 0.0], [1.131, -3.549, 42.929]], "species": ["Rh", "Rh", "Rh", "Rh", "Rh", "Rh", "Rh", "Ga", "Rh", "Rh", "Ga", "Ga", "Ga", "Rh", "Rh", "Zr", "O", "Zr", "O", "Zr", "O", "Zr", "Zr", "O", "O", "O", "O", "O", "O", "O", "O", "O", "O", "O", "O", "Ga", "Ga", "Ga", "Ga", "O", "Ga", "Ga", "Ga", "Ga", "O", "O", "O", "O", "O", "O", "O", "O", "Ga", "Ga", "Ga", "Ga", "Ga", "Ga", "Ga", "Ga", "O", "O", "O", "O", "O", "O", "O", "O", "O", "O", "O", "O", "O", "O", "O", "O", "Ga", "Ga", "Ga", "Ga", "Ga", "Ga", "Ga", "Ga", "O", "O", "O", "O", "O", "O", "O", "O", "Ga", "Ga", "Ga", "Ga", "Ga", "Ga", "Ga", "Ga", "O", "O", "O", "O", "O", "O", "O", "O", "O", "O", "O", "O", "O", "O", "O", "O", "Ga", "Ga", "Ga", "Ga", "Ga", "Ga", "Ga", "Ga", "O", "O", "O", "O", "O", "O", "O", "O", "Ga", "Ga", "Ga", "Ga", "Ga", "Ga", "Ga", "Ga", "O", "O", "O", "O", "O", "O", "O", "O", "O", "O", "O", "O", "O", "O", "O", "O", "Ga", "Ga", "Ga", "Ga", "Ga", "Ga", "Ga", "Ga", "O", "O", "O", "O", "O", "O", "O", "O", "Ga", "Ga", "Ga", "Ga", "Ga", "O", "Ga", "Ga", "O", "Ga", "O", "O", "O", "O", "O", "O", "O", "O", "O", "O", "O", "Ga", "Ga", "Zr", "Zr", "O", "Ga", "Zr", "Ga", "Rh", "Zr", "Zr", "Rh", "Rh", "Rh", "Rh", "Zr", "Zr", "Rh", "Rh", "Rh", "Rh", "Rh", "Rh", "Rh", "Rh", "Rh", "Rh", "Zr", "Zr", "Zr", "Zr", "Zr", "Rh", "Rh", "Rh", "Rh", "Rh", "Rh", "Rh", "Rh", "Rh", "Rh", "Rh", "Rh", "Rh", "Rh", "Rh", "Zr", "Zr", "Zr", "Zr", "Zr", "Rh", "Rh", "Rh", "Rh", "Rh"], "cartesian_positions_angstrom": [[1.246, 2.452, -16.994], [-1.104, 1.281, -16.949], [-2.307, 3.495, -16.919], [0.137, 4.801, -16.886], [2.698, 5.864, -16.82], [1.346, 8.629, -16.73], [-1.095, 7.373, -16.664], [3.394, 3.49, -16.644], [-3.999, 5.536, -16.589], [-0.521, 10.392, -16.494], [-1.857, 5.355, -15.427], [0.89, 6.652, -15.344], [0.52, 0.824, -15.127], [-0.49, 3.074, -14.958], [-3.241, 7.67, -14.854], [-1.39, 10.001, -14.025], [3.273, 5.597, -13.504], [1.487, 4.223, -13.426], [0.434, 5.999, -13.427], [-4.26, 4.47, -13.363], [-0.056, 11.495, -13.334], [4.398, 7.324, -13.234], [-1.3, 6.957, -13.065], [-2.862, 8.733, -13.014], [-0.086, 8.781, -12.994], [2.935, 8.658, -12.867], [-0.065, 2.986, -12.847], [-2.927, 5.739, -12.792], [1.555, 4.346, -11.166], [1.482, 10.156, -11.122], [-1.522, 1.5, -11.096], [-1.466, 7.332, -10.999], [-1.531, 9.975, -10.969], [1.532, 1.75, -10.945], [1.499, 7.535, -10.91], [0.026, 8.793, -10.834], [3.039, 2.942, -10.818], [0.001, 2.949, -10.822], [-3.069, 2.947, -10.809], [-1.526, 4.142, -10.843], [-4.56, 5.936, -10.075], [1.525, 5.911, -10.065], [4.557, 5.75, -10.006], [-1.522, 5.735, -9.924], [0.012, 0.052, -9.032], [3.028, 5.844, -9.026], [-3.076, 5.873, -9.007], [0.038, 5.834, -9.003], [3.044, 2.919, -8.911], [-0.004, 8.738, -8.914], [0.011, 2.894, -8.91], [-3.046, 2.897, -8.903], [-1.516, 2.926, -7.857], [-1.515, 8.74, -7.845], [1.51, 8.735, -7.847], [1.526, 2.927, -7.845], [0.004, 11.56, -7.043], [3.035, 5.751, -7.04], [-3.05, 5.749, -7.032], [0.012, 5.746, -7.031], [-1.52, 4.556, -7.04], [4.559, 4.555, -7.018], [-4.561, 4.538, -6.993], [1.526, 4.534, -6.986], [-1.518, 7.149, -6.907], [4.559, 7.149, -6.906], [1.519, 7.145, -6.898], [-4.557, 7.147, -6.898], [-3.035, 5.96, -5.068], [-0.0, 0.154, -5.068], [-0.003, 5.96, -5.068], [3.04, 5.962, -5.068], [-3.038, 8.578, -4.931], [0.0, 2.77, -4.931], [0.0, 8.578, -4.931], [3.038, 8.578, -4.931], [-1.519, 7.369, -4.864], [1.519, 1.561, -4.864], [1.519, 7.369, -4.864], [-1.519, 1.561, -4.864], [-3.038, 4.38, -4.054], [0.0, 10.188, -4.054], [0.0, 4.38, -4.054], [3.038, 4.38, -4.054], [-1.519, 4.423, -3.02], [-4.557, 4.423, -3.02], [1.519, 4.423, -3.02], [4.557, 4.423, -3.02], [-1.519, 7.234, -2.931], [-4.557, 7.234, -2.931], [1.519, 7.234, -2.931], [4.557, 7.234, -2.931], [0.0, 7.276, -1.897], [-3.038, 7.276, -1.897], [3.038, 7.276, -1.897], [0.0, 1.469, -1.897], [-1.519, 4.288, -1.087], [1.519, 10.096, -1.087], [1.519, 4.288, -1.087], [-1.519, 10.096, -1.087], [0.0, 3.079, -1.02], [-3.038, 3.079, -1.02], [3.038, 3.079, -1.02], [0.0, 8.886, -1.02], [0.0, 5.69, -0.913], [-3.038, 5.69, -0.913], [3.038, 5.69, -0.913], [0.0, 11.498, -0.913], [-1.519, 4.504, 0.913], [-4.557, 4.504, 0.913], [1.519, 4.504, 0.913], [4.557, 4.504, 0.913], [-1.519, 7.116, 1.02], [-4.557, 7.116, 1.02], [1.519, 7.116, 1.02], [4.557, 7.116, 1.02], [0.0, 5.907, 1.087], [-3.038, 5.907, 1.087], [3.038, 5.907, 1.087], [0.0, 0.099, 1.087], [-1.519, 2.918, 1.897], [1.519, 8.726, 1.897], [1.519, 2.918, 1.897], [-1.519, 8.726, 1.897], [0.0, 2.961, 2.931], [-3.038, 2.961, 2.931], [3.038, 2.961, 2.931], [0.0, 8.769, 2.931], [0.0, 5.772, 3.02], [-3.038, 5.772, 3.02], [3.038, 5.772, 3.02], [0.0, 11.58, 3.02], [1.519, 5.814, 4.054], [-1.519, 5.814, 4.054], [4.557, 5.814, 4.054], [-4.557, 5.814, 4.054], [0.0, 2.826, 4.864], [3.038, 8.634, 4.864], [-3.038, 8.634, 4.864], [0.0, 8.634, 4.864], [1.519, 1.616, 4.931], [-1.519, 1.616, 4.931], [-1.519, 7.424, 4.931], [1.519, 7.424, 4.931], [1.519, 4.236, 5.076], [-1.52, 4.24, 5.08], [-1.517, 10.042, 5.074], [1.52, 10.045, 5.076], [0.009, 3.054, 6.89], [-3.046, 3.045, 6.892], [3.041, 3.037, 6.909], [-0.004, 8.839, 6.91], [3.028, 5.637, 6.999], [0.004, 11.433, 7.023], [-3.029, 5.653, 7.048], [-0.004, 5.648, 7.056], [-4.55, 4.436, 7.044], [4.548, 4.43, 7.043], [-1.518, 4.445, 7.049], [1.518, 4.437, 7.055], [0.019, 1.456, 7.804], [3.006, 7.26, 7.817], [-3.022, 7.27, 7.888], [-0.004, 7.27, 7.89], [1.507, 1.538, 8.904], [4.553, 7.273, 8.823], [1.526, 7.262, 8.94], [-1.51, 7.349, 8.976], [1.526, 10.087, 9.004], [-1.507, 4.271, 9.016], [-1.545, 10.121, 9.023], [1.534, 4.344, 9.056], [0.0, 10.191, 9.99], [-0.01, 4.377, 10.041], [-3.027, 4.274, 10.045], [3.046, 4.336, 10.082], [-4.568, 7.147, 10.795], [-3.075, 5.934, 10.839], [4.566, 7.257, 10.684], [1.522, 7.256, 10.856], [-0.072, 0.18, 10.904], [-1.593, 7.15, 10.876], [3.074, 8.453, 10.971], [0.006, 5.981, 10.983], [-0.004, 2.758, 11.05], [0.105, 8.702, 11.132], [3.107, 5.902, 11.144], [-3.072, 8.628, 11.16], [-1.398, 4.378, 12.594], [-4.55, 7.241, 12.73], [-1.508, 7.399, 12.814], [1.353, 7.056, 12.882], [-1.283, 1.57, 13.408], [0.036, 2.943, 13.024], [-3.147, 8.564, 13.248], [0.076, 8.889, 13.286], [3.2, 6.121, 13.463], [4.399, 4.259, 13.472], [-4.966, 5.631, 13.582], [-0.273, 5.765, 13.611], [-2.843, 3.989, 13.741], [1.308, 3.886, 14.978], [-0.784, 1.83, 15.648], [-1.81, 9.854, 15.781], [-0.463, 7.424, 15.825], [-1.539, 4.482, 15.838], [-5.481, 5.351, 15.899], [2.789, 6.33, 15.926], [-3.104, 6.679, 15.918], [1.905, 8.837, 15.96], [0.022, 3.641, 17.768], [2.35, 4.618, 17.788], [4.808, 5.883, 17.764], [-2.391, 2.442, 17.778], [-3.611, 4.816, 17.824], [1.166, 1.341, 17.798], [0.004, 9.361, 17.842], [-2.402, 8.223, 17.891], [1.192, 7.012, 17.937], [-1.196, 5.921, 17.973], [-0.614, 1.842, 19.884], [4.253, 4.186, 19.914], [-3.056, 6.474, 19.943], [1.826, 8.81, 19.885], [0.604, 5.304, 19.984], [1.823, 2.989, 19.917], [-5.482, 5.337, 19.876], [-0.61, 7.651, 19.955], [-1.821, 4.142, 19.913], [3.043, 6.483, 19.885], [0.001, 3.567, 21.998], [4.866, 5.923, 21.957], [-2.436, 8.228, 21.937], [-3.66, 4.729, 21.954], [1.227, 7.071, 21.949], [1.189, 1.272, 21.983], [-0.002, 9.387, 21.953], [-1.219, 5.886, 21.974], [-2.41, 2.422, 21.949], [2.432, 4.739, 21.958], [-0.604, 1.896, 24.186], [4.23, 4.124, 23.982], [-3.092, 6.52, 23.961], [1.828, 8.772, 24.018], [0.633, 5.339, 24.027], [1.825, 3.062, 24.113], [-5.504, 5.317, 23.953], [-0.61, 7.618, 23.998], [-1.822, 4.189, 24.037], [3.083, 6.483, 23.965]]}, "structure_relaxed_in_r2scan": {"lattice_angstrom": [[6.077, 5.808, 0.0], [-6.077, 5.808, 0.0], [1.068, -3.48, 42.944]], "species": ["Rh", "Rh", "Rh", "Rh", "Rh", "Rh", "Rh", "Ga", "Rh", "Rh", "Ga", "Ga", "Ga", "Rh", "Rh", "Zr", "O", "Zr", "O", "Zr", "O", "Zr", "Zr", "O", "O", "O", "O", "O", "O", "O", "O", "O", "O", "O", "O", "Ga", "Ga", "Ga", "Ga", "O", "Ga", "Ga", "Ga", "Ga", "O", "O", "O", "O", "O", "O", "O", "O", "Ga", "Ga", "Ga", "Ga", "Ga", "Ga", "Ga", "Ga", "O", "O", "O", "O", "O", "O", "O", "O", "O", "O", "O", "O", "O", "O", "O", "O", "Ga", "Ga", "Ga", "Ga", "Ga", "Ga", "Ga", "Ga", "O", "O", "O", "O", "O", "O", "O", "O", "Ga", "Ga", "Ga", "Ga", "Ga", "Ga", "Ga", "Ga", "O", "O", "O", "O", "O", "O", "O", "O", "O", "O", "O", "O", "O", "O", "O", "O", "Ga", "Ga", "Ga", "Ga", "Ga", "Ga", "Ga", "Ga", "O", "O", "O", "O", "O", "O", "O", "O", "Ga", "Ga", "Ga", "Ga", "Ga", "Ga", "Ga", "Ga", "O", "O", "O", "O", "O", "O", "O", "O", "O", "O", "O", "O", "O", "O", "O", "O", "Ga", "Ga", "Ga", "Ga", "Ga", "Ga", "Ga", "Ga", "O", "O", "O", "O", "O", "O", "O", "O", "Ga", "Ga", "Ga", "Ga", "Ga", "O", "Ga", "Ga", "O", "Ga", "O", "O", "O", "O", "O", "O", "O", "O", "O", "O", "O", "Ga", "Ga", "Zr", "Zr", "O", "Ga", "Zr", "Ga", "Rh", "Zr", "Zr", "Rh", "Rh", "Rh", "Rh", "Zr", "Zr", "Rh", "Rh", "Rh", "Rh", "Rh", "Rh", "Rh", "Rh", "Rh", "Rh", "Zr", "Zr", "Zr", "Zr", "Zr", "Rh", "Rh", "Rh", "Rh", "Rh", "Rh", "Rh", "Rh", "Rh", "Rh", "Rh", "Rh", "Rh", "Rh", "Rh", "Zr", "Zr", "Zr", "Zr", "Zr", "Rh", "Rh", "Rh", "Rh", "Rh"], "cartesian_positions_angstrom": [[1.365, 2.325, -17.019], [-0.986, 1.164, -16.952], [-2.246, 3.339, -16.956], [0.236, 4.7, -16.936], [2.671, 5.972, -16.864], [1.373, 8.5, -16.781], [-1.233, 7.315, -16.532], [3.455, 3.599, -16.797], [-3.958, 5.262, -16.405], [-0.424, 10.291, -16.368], [-1.717, 5.124, -15.448], [0.781, 6.593, -15.351], [0.602, 0.771, -15.091], [-0.243, 3.07, -14.925], [-3.391, 8.158, -14.834], [-1.443, 10.041, -13.948], [3.274, 5.667, -13.396], [1.463, 4.396, -13.282], [0.353, 6.092, -13.396], [-4.299, 4.445, -13.384], [-0.046, 11.555, -13.308], [4.451, 7.4, -13.246], [-1.532, 6.974, -13.194], [-2.858, 8.761, -12.841], [-0.088, 8.853, -12.94], [2.95, 8.688, -12.825], [-0.067, 3.03, -12.776], [-2.982, 5.72, -12.706], [1.537, 4.359, -11.053], [1.477, 10.134, -11.058], [-1.517, 1.52, -11.055], [-1.456, 7.332, -11.013], [-1.534, 9.978, -10.883], [1.523, 1.748, -10.863], [1.511, 7.532, -10.854], [0.012, 8.762, -10.897], [3.049, 2.925, -10.815], [-0.007, 2.936, -10.803], [-3.076, 2.96, -10.812], [-1.527, 4.132, -10.766], [-4.56, 5.911, -10.058], [1.52, 5.925, -10.004], [4.558, 5.772, -9.998], [-1.523, 5.77, -9.962], [0.009, 0.062, -8.99], [3.039, 5.859, -8.972], [-3.063, 5.871, -8.98], [0.012, 5.848, -8.959], [3.045, 2.918, -8.88], [-0.006, 8.733, -8.904], [0.006, 2.902, -8.864], [-3.048, 2.902, -8.87], [-1.524, 2.939, -7.848], [-1.507, 8.746, -7.854], [1.5, 8.738, -7.857], [1.528, 2.928, -7.842], [0.002, 11.557, -7.046], [3.039, 5.747, -7.034], [-3.048, 5.746, -7.039], [0.005, 5.743, -7.029], [-1.524, 4.548, -6.966], [4.561, 4.545, -6.964], [-4.564, 4.535, -6.959], [1.526, 4.532, -6.95], [-1.52, 7.154, -6.87], [4.558, 7.154, -6.868], [1.515, 7.149, -6.866], [-4.555, 7.147, -6.864], [-3.037, 5.968, -5.036], [-0.0, 0.161, -5.036], [-0.002, 5.968, -5.034], [3.039, 5.969, -5.034], [-3.038, 8.578, -4.931], [0.0, 2.77, -4.931], [0.0, 8.578, -4.931], [3.038, 8.578, -4.931], [-1.519, 7.369, -4.864], [1.519, 1.561, -4.864], [1.519, 7.369, -4.864], [-1.519, 1.561, -4.864], [-3.038, 4.38, -4.054], [0.0, 10.188, -4.054], [0.0, 4.38, -4.054], [3.038, 4.38, -4.054], [-1.519, 4.423, -3.02], [-4.557, 4.423, -3.02], [1.519, 4.423, -3.02], [4.557, 4.423, -3.02], [-1.519, 7.234, -2.931], [-4.557, 7.234, -2.931], [1.519, 7.234, -2.931], [4.557, 7.234, -2.931], [0.0, 7.276, -1.897], [-3.038, 7.276, -1.897], [3.038, 7.276, -1.897], [0.0, 1.469, -1.897], [-1.519, 4.288, -1.087], [1.519, 10.096, -1.087], [1.519, 4.288, -1.087], [-1.519, 10.096, -1.087], [0.0, 3.079, -1.02], [-3.038, 3.079, -1.02], [3.038, 3.079, -1.02], [0.0, 8.886, -1.02], [0.0, 5.69, -0.913], [-3.038, 5.69, -0.913], [3.038, 5.69, -0.913], [0.0, 11.498, -0.913], [-1.519, 4.504, 0.913], [-4.557, 4.504, 0.913], [1.519, 4.504, 0.913], [4.557, 4.504, 0.913], [-1.519, 7.116, 1.02], [-4.557, 7.116, 1.02], [1.519, 7.116, 1.02], [4.557, 7.116, 1.02], [0.0, 5.907, 1.087], [-3.038, 5.907, 1.087], [3.038, 5.907, 1.087], [0.0, 0.099, 1.087], [-1.519, 2.918, 1.897], [1.519, 8.726, 1.897], [1.519, 2.918, 1.897], [-1.519, 8.726, 1.897], [0.0, 2.961, 2.931], [-3.038, 2.961, 2.931], [3.038, 2.961, 2.931], [0.0, 8.769, 2.931], [0.0, 5.772, 3.02], [-3.038, 5.772, 3.02], [3.038, 5.772, 3.02], [0.0, 11.58, 3.02], [1.519, 5.814, 4.054], [-1.519, 5.814, 4.054], [4.557, 5.814, 4.054], [-4.557, 5.814, 4.054], [0.0, 2.826, 4.864], [3.038, 8.634, 4.864], [-3.038, 8.634, 4.864], [0.0, 8.634, 4.864], [1.519, 1.616, 4.931], [-1.519, 1.616, 4.931], [-1.519, 7.424, 4.931], [1.519, 7.424, 4.931], [1.519, 4.228, 5.04], [-1.52, 4.23, 5.042], [-1.517, 10.034, 5.038], [1.521, 10.037, 5.04], [0.007, 3.053, 6.856], [-3.046, 3.046, 6.857], [3.043, 3.04, 6.872], [0.003, 8.843, 6.872], [3.031, 5.647, 6.949], [0.007, 11.445, 6.959], [-3.028, 5.661, 6.987], [-0.0, 5.656, 6.989], [-4.547, 4.442, 7.047], [4.554, 4.437, 7.041], [-1.517, 4.45, 7.047], [1.52, 4.442, 7.053], [0.014, 1.451, 7.798], [3.009, 7.26, 7.812], [-3.02, 7.265, 7.875], [0.003, 7.265, 7.872], [1.508, 1.54, 8.858], [4.552, 7.277, 8.798], [1.527, 7.261, 8.903], [-1.503, 7.35, 8.919], [1.536, 10.105, 8.977], [-1.511, 4.284, 8.976], [-1.531, 10.139, 8.981], [1.528, 4.355, 9.009], [0.01, 10.184, 9.99], [-0.015, 4.38, 10.023], [-3.019, 4.295, 10.055], [3.048, 4.347, 10.048], [-4.544, 7.178, 10.78], [-3.048, 5.976, 10.765], [4.564, 7.254, 10.682], [1.523, 7.25, 10.854], [-0.058, 0.203, 10.829], [-1.572, 7.219, 10.86], [3.067, 8.454, 10.91], [0.009, 5.984, 10.926], [-0.006, 2.767, 11.004], [0.07, 8.666, 11.064], [3.113, 5.912, 11.085], [-3.07, 8.625, 11.067], [-1.421, 4.379, 12.569], [-4.552, 7.257, 12.694], [-1.502, 7.417, 12.778], [1.358, 7.035, 12.843], [-1.291, 1.553, 13.353], [0.024, 2.947, 13.006], [-3.149, 8.534, 13.347], [0.096, 8.892, 13.326], [3.188, 6.098, 13.485], [4.398, 4.262, 13.496], [-5.008, 5.628, 13.531], [-0.28, 5.774, 13.569], [-2.869, 4.005, 13.724], [1.266, 3.914, 14.9], [-0.786, 1.815, 15.617], [-1.805, 9.824, 15.787], [-0.464, 7.378, 15.828], [-1.558, 4.462, 15.834], [-5.501, 5.343, 15.861], [2.792, 6.316, 15.921], [-3.138, 6.667, 15.958], [1.891, 8.836, 15.952], [0.114, 3.64, 17.673], [2.375, 4.627, 17.809], [4.798, 5.872, 17.746], [-2.347, 2.458, 17.735], [-3.634, 4.795, 17.821], [1.137, 1.314, 17.826], [0.001, 9.354, 17.832], [-2.422, 8.198, 17.885], [1.189, 6.995, 17.938], [-1.187, 5.871, 17.993], [-0.623, 1.839, 19.859], [4.269, 4.177, 19.914], [-3.049, 6.446, 19.936], [1.822, 8.79, 19.876], [0.607, 5.275, 19.983], [1.837, 2.977, 19.91], [-5.483, 5.322, 19.878], [-0.605, 7.618, 19.956], [-1.824, 4.128, 19.918], [3.034, 6.465, 19.875], [-0.012, 3.545, 22.02], [4.874, 5.915, 21.958], [-2.43, 8.213, 21.914], [-3.675, 4.708, 21.958], [1.24, 7.055, 21.966], [1.188, 1.278, 21.958], [-0.018, 9.359, 21.956], [-1.199, 5.87, 21.976], [-2.416, 2.399, 21.928], [2.425, 4.718, 21.983], [-0.624, 1.894, 24.237], [4.236, 4.099, 23.955], [-3.112, 6.518, 23.904], [1.84, 8.732, 24.031], [0.634, 5.32, 24.067], [1.799, 3.04, 24.112], [-5.492, 5.302, 23.928], [-0.624, 7.584, 24.042], [-1.818, 4.194, 24.018], [3.104, 6.463, 23.979]]}}], "notes_on_the_results": {"notes": ["in cell 1 one or more of the contact's atoms have at least four O neighbours, as in their oxide, which the mixed layer's thickness can miss; the barrier is that of this reacted interface", "at electron barriers under 0.31 eV the Fermi level is inside r²SCAN's own conduction band, whose electrons may hold the barrier up", "in its cell the two crystals have mixed, so the interface isn't abrupt: the barrier there is that of the mixed layer found, and not of the contact's own crystal and face, and the interface energy includes the heat of that reaction, as far as this thin cell and short search let it go", "the search could add or remove atoms at the chemical potentials given, as if from a reservoir, and the interface energy includes what that gained; had the two crystals been their only source, with pure elements left over, the same cells would give 1.24 J/m², or less if those elements reacted in turn", "the valence edge is the highest level on the k-mesh, without spin–orbit coupling, so the gap and the hole barrier may be a little over this method's converged values"]}, "run_times": ["structure search with the learned potential PET-MAD, 3 runs (145 to 250 atoms): 945 to 1,497 s each on 16 vCPUs (AMD EPYC).", "r²SCAN relaxation (250 atoms): 1,457 s on 16 vCPUs (Intel Xeon).", "r²SCAN single point (250 atoms): 3,090 s on 60 vCPUs (Intel Xeon)."]}